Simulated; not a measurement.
{"formula": "NiCr2Se4", "space_group": "C2/m", "property": "refractive index and optical absorption", "method": {"name": "r²SCAN by independent particles, moved to HSE06's gap, without excitons, local fields, phonons or spin–orbit coupling", "program": "dft", "known_error": "We have no test on magnets, and in our tests on 54 other crystals with direct gaps over 1.2 eV, it missed the refractive index measured below the gap by 3% on average."}, "notes": ["HSE06 can open a false gap in a magnetic chalcogenide, pnictide or intermetallic compound of V, Cr, Fe, Co or Ni that is really a metal, or make a real gap far too wide: in one of our tests three times the measured one.", "The onsets share the error of HSE06's gap. In our tests on 44 magnetic insulators of 3d metals, HSE06 missed the measured gap, mostly an edge of absorption, by 0.7 eV on average, and was usually too wide.", "The remaining notes are on the crystal's structure and ground state.", "r²SCAN's large moments can open a gap in a chalcogenide or pnictide of Fe, Co or Ni that is really a metal, as FeSe is, though a real gap may also be over twice as wide.", "r²SCAN can choose the wrong magnetic order, or give one to a crystal that really has none."], "caution": "Some of these results are doubtful; see the notes after them.", "values": {"refractive_index_at_long_wavelengths": 3.96, "electronic_permittivity": 15.7, "refractive_index_at_589_nm": 3.49, "refractive_index_at_589_nm_by_polarisation": {"nearly perpendicular to the bc plane": 2.8, "along b": 3.73, "at 9° from c": 3.92}, "birefringence_at_long_wavelengths": 0.382, "birefringence_at_589_nm": 1.114, "abbe_number": null, "onset_of_direct_absorption_at_1_per_μm_eV": 1.04, "onset_above_band_gap_eV": 0.05, "onset_of_direct_absorption_at_10_per_μm_eV": 1.23, "direct_absorption_at_589_nm_per_μm": 38, "efficiency_of_an_ideal_solar_cell_0.5_μm_thick_by_direct_absorption_percent": 30.2}, "structure": {"cell": {"a": 13.06, "b": 3.639, "c": 6.237, "beta": 117.44}, "sites": [["Ni", "2a", 0, 0, 0], ["Cr", "4i", 0.2597, 0, 0.2793], ["Se", "4i", 0.1196, 0, 0.4489], ["Se", "4i", 0.3672, 0, 0.0248]], "relaxed_in": "r²SCAN", "starting_structure": "a calculated one from the Materials Project"}, "ground_state": {"method": "r²SCAN", "program": "dft", "energy_above_hull_meV_per_atom": 4, "magnetic_order": "antiferromagnetic"}, "notes_on_the_results": {"notes": ["Every transition is moved up by 0.62 eV, which makes the least direct gap 1.00 eV, as in HSE06. That is also its band gap.", "The transition across r²SCAN's least direct gap is weak: its Kane energy 2|p|²/m is 0.14 eV, as a mean over polarisations. The first transition at that point whose mean Kane energy is 1 eV or more lies 0.34 eV higher.", "Some polarisation reaches 1 per μm at 1.00 eV, and at 1.12 eV all of them do, a spread of 0.12 eV. The first polarisation lies along b and the last nearly perpendicular to the ab plane, 90° apart.", "Up to 8 eV, the mean ε₂, smoothed, has peaks of 15 at 1.4 eV and 12 at 3.0 eV.", "Light of 589 nm lies above the direct gap, so the index there is the real part of a complex one, which we haven't tested and which can change fast with the wavelength. The mean index doesn't rise from 656 nm to 486, where it is 3.92 and 3.12, so it has no Abbe number.", "Sunlight (AM1.5G) offers 48.8 mA/cm² above the band gap of 0.99 eV, of which a film 500 nm thick on a mirror, with no reflection at its front, absorbs 46.8. With only the radiative loss of a perfect absorber with that gap, a film's efficiency would be 30.2%. That is as uncertain as the absorption near the edge.", "The shift exceeds the gap that it corrects, so the strength of the absorption near the edge is uncertain. Where that absorption is strong, the index is uncertain too, even at long wavelengths. In a magnet one shift for all transitions is crude, and those within an ion's own shell, which colour many such crystals, are missing."]}, "run_times": {"this_property": ["HSE06 single point with band energies, 2 runs (14 atoms, 36 k-points, spin-polarised): 57 s (bands at 6 k-points) and 78 s (bands at 5 k-points) on 16 vCPUs.", "PBEsol+U single point, 6 runs (14 atoms, 15 k-points, spin-polarised): 10 to 36 s each on 4 vCPUs (Intel Xeon), summing to 2.6 min.", "PBEsol+U search for the lowest filling of the orbitals (14 atoms, 15 k-points, spin-polarised, light settings): 1.7 min on 4 vCPUs (Intel Xeon).", "HSE06 single point with band energies (14 atoms, 36 k-points, bands at 6 k-points, spin-polarised): 6.2 min on 16 vCPUs (Intel Xeon).", "r²SCAN single point with independent-particle optics, 2 runs (14 atoms, 384 k-points, spin-polarised): 56 s (1 k-point for the optics, 48 empty bands) and 56 min (82 empty bands) on 16 vCPUs (AMD EPYC).", "Together these used 18 vCPU-hours."]}}